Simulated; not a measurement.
{"formula": "Cu2CdSnTe3S", "space_group": "Cm", "property": "piezoelectric response", "method": {"name": "r²SCAN+rVV10, from the Berry phases and stresses of strained cells, the Born charges and the vibrations at Γ, at 0 K, with the response to a field in r²SCAN", "program": "dft", "known_error": "In our tests of r²SCAN on three crystals like wurtzite, d₃₃ was 2 to 20% from the measured one, and a soft crystal's coefficients, or those whose electrons' and atoms' parts largely cancel, can be much further off."}, "notes": ["The coefficients are the independent ones of one domain, in Voigt's notation, with x along a and y in the plane of a and b. e is for a held strain, and d for a free crystal. Both change sign in the inverted crystal.", "The values leave out spin–orbit coupling.", "The remaining notes are on the crystal's structure and ground state.", "The ground state's two gaps alone don't show whether spin–orbit coupling has inverted the bands.", "r²SCAN+rVV10 puts Cu's and Ag's filled d levels too high, so such a compound's gap is typically 0.6 to 1.1 eV too narrow, and can close."], "caution": "Some of these results are doubtful; see the notes after them.", "values": {"largest_longitudinal_e_C_per_m2": null, "largest_longitudinal_d_pC_per_N": null, "largest_shear_d_pC_per_N": null, "size_of_hydrostatic_d_pC_per_N": null, "largest_longitudinal_g_mV_m_per_N": null, "largest_thickness_coupling_k2_percent": null, "largest_shear_thickness_coupling_k2_percent": null, "largest_clamped_film_e31f_C_per_m2": null, "largest_harvesting_figure_GPa": null, "e_C_per_m2": null, "d_pC_per_N": null}, "structure": {"cell": {"a": 8.544, "b": 8.569, "c": 7.3, "beta": 125.2}, "sites": [["Cu", "4b", 0, 0.2241, 0], ["Cd", "2a", 0.4687, 0, 0.4588], ["Sn", "2a", 0.0053, 0, 0.4693], ["Te", "2a", 0.6062, 0, 0.1873], ["Te", "4b", 0.1336, 0.25, 0.763], ["S", "2a", 0.101, 0, 0.2046]], "relaxed_in": "r²SCAN+rVV10", "starting_structure": "a calculated one from the Open Quantum Materials Database"}, "ground_state": {"method": "r²SCAN+rVV10", "program": "dft", "energy_above_hull_meV_per_atom": 32, "magnetic_order": "none"}, "notes_on_the_results": {"notes": ["The numbers that follow are only as calculated, and are too unsure to count as results. In r²SCAN+rVV10 the least direct gap is only 0.21 eV, under our limit of 0.3 eV, below which the response to a field may not be converged.", "Piezoelectric stress coefficients, with x along a and y in the plane of a and b: e₁₁ = −0.06, e₁₂ = 0.00, e₁₃ = −0.02, e₁₅ = −0.07, e₂₄ = 0.09, e₂₆ = 0.07, e₃₁ = −0.01, e₃₂ = 0.05, e₃₃ = 0.04 and e₃₅ = −0.03 C/m².", "Elastic constants, with the atoms free and no field: C₁₁ = 89.5, C₁₂ = 30.3, C₁₃ = 48.3, C₂₂ = 92.4, C₂₃ = 47.4, C₃₃ = 74.5, C₄₄ = 29.1, C₅₅ = 27.8, C₆₆ = 12.9, C₁₅ = −1.2, C₂₅ = 0.6, C₃₅ = −0.5 and C₄₆ = −0.4 GPa.", "The longitudinal e is largest in size along (x, y, z) = (0.87, 0.00, 0.50), at −0.11 C/m². Of that, +0.60 comes from the electrons with the atoms held, and −0.71 from the atoms' shifts.", "A plate's most nearly longitudinal thickness vibration has a coupling k² of up to 0.1%, with the plate's normal along (x, y, z) = (0.88, 0.00, 0.47). Along it, the static permittivity with the cell held is 15.1, and the stiffness against stretching is 92 GPa. A shear thickness vibration's k² is up to 0.3%, with the normal along b. Its motion is along (x, y, z) = (1.00, 0.00, 0.02), with an e of 0.07 C/m² in size and a stiffness at zero field of 12.9 GPa. The static permittivity along that normal is 16.4.", "In a film that its substrate holds in the plane, the transverse coefficient e₃₁,f, which is the charge on its faces for a stretch in the plane, is up to 0.16 C/m² in size, with the film's normal along (x, y, z) = (0.40, 0.88, 0.26). With that normal, e₃₁,f is −0.16 C/m² for a stretch along (x, y, z) = (0.69, −0.48, 0.55), against −0.01 for one across that. Of the −0.16, +0.44 comes from the electrons with the atoms held, and −0.60 from the atoms' shifts. The harvesting figure e₃₁,f²/ε is up to 0.18 GPa, with the normal along (x, y, z) = (0.42, 0.87, 0.25), where the film's relative permittivity is 16.1.", "In size, the largest longitudinal d is 2.4 pC/N, along (x, y, z) = (0.43, 0.86, 0.28). The largest voltage coefficient g of a plate with electrodes on its faces, which is d over the free crystal's permittivity, both along its normal, is 16.5 mV m/N, along (x, y, z) = (0.44, 0.85, 0.27). The largest shear coefficient of any cut is 6.4 pC/N in size, with the field along b, and the shear in a plane that contains the field. The hydrostatic coefficient, which is the polarisation that an equal pressure on all sides gives, is 0.6 pC/N in size.", "The electrons' and the atoms' parts largely cancel, so e and the figures that follow from it are rough."]}, "run_times": {"this_property": ["r²SCAN+rVV10 finite-difference Γ-point phonons with their ground state (8 atoms, 180 k-points): 3.9 min on 16 vCPUs (AMD EPYC).", "r²SCAN DFPT permittivity and Born charges with their ground state (8 atoms, 180 k-points, 1,210-point k-mesh for the density and further k-points of its own for the field's response): 5.3 min on 16 vCPUs (AMD EPYC).", "r²SCAN+rVV10 single point with Berry-phase polarisation, 9 runs (8 atoms, 448 k-points): 79 s to 2.2 min each on 16 vCPUs (AMD EPYC), summing to 15 min.", "Together these used 6.5 vCPU-hours."]}}